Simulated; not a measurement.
{"material": "Ni(001) on Si₂N₂O(110) (sinoite structure)", "family": "metal films on covalent crystals", "design": {"metal": "Ni(001)", "substrate": "Si2N2O(110)"}, "interface": "Ni(001) on Si₂N₂O(110) (sinoite structure)", "metal_structure": "fcc", "model": "A clean film on a clean face, at 0 K. It is strained to a common cell with at least six of its atoms to a layer, and never to a smaller one or a multiple of that, even where the two lattices match, so it usually meets the face at many different sites. The work of adhesion is the work to part them, or twice the metal's surface energy if that is less. The contact angle follows from it by the Young–Dupré equation.", "method": "r²SCAN+rVV10 with PAW at 450 eV, in the DFT code. The learned potential PET-MAD searched for the face's reconstruction and the film's placing, and DFT relaxed the lowest that it found, with the ceramic's lower half held and the film's outer layers rigid. There is no dipole correction. Each material's crystal and surface energy, and an insulator's band edges, were calculated once beforehand, and aren't among this design's timed runs.", "check_against_measurements": {"summary": "This method failed its check. The work of adhesion was compared with published wetting, mostly read at second hand. Nearly all is of liquid drops, whose works were divided by 0.78, the median ratio of the liquids' measured tensions to the calculated surface energies. On 27 pairs, changes were 0.65 J/m² off, where 0.45 was allowed and predicting none gives 0.61, and the values were 0.7 J/m² too high on average, perhaps because the measured faces were oxidised. Changes of metal on one crystal were 0.44 off, against 0.70, and changes of crystal 0.92, against 0.36. The angle was not scored, and the height and the barrier are unchecked. Only six of the listed crystals were compared, and no film of Sb, Bi or a compound.", "properties": {}}, "known_limit": "The work to part is the strained film's, while the metal's surface energy is the unstrained one. The contact angle, the cap on the work of adhesion and any interface energy therefore mix the two, and may be biased where the strain changes the film's area by over 5%, as it does in this cell. The size of that bias wasn't calculated.", "warnings": ["The pair was screened for reactions by a potential with no spin, which can miss this metal's."], "work_of_adhesion_J_per_m2": 2.3, "work_to_part_J_per_m2": 2.3, "work_to_part_before_sides_relax_J_per_m2": 3.45, "work_to_part_by_PET_MAD_J_per_m2": 1.96, "given_back_as_sides_relax_J_per_m2": {"film": 0.21, "ceramic": 0.93}, "contact_angle_degrees": 102, "metal_surface_energy_J_per_m2": 2.91, "ceramic_surface_energy_mean_of_both_faces_J_per_m2": 2.17, "first_layer_above_highest_ceramic_atom_angstrom": 1.72, "first_layer_to_nearest_ceramic_atom": {"Ni–N": {"least_angstrom": 1.98, "mean_angstrom": 2.68, "film_atoms": 9, "film_atoms_near_the_least": 4, "near_means_within_angstrom": 0.35}, "Ni–Si": {"least_angstrom": 2.18, "mean_angstrom": 2.69, "film_atoms": 9, "film_atoms_near_the_least": 4, "near_means_within_angstrom": 0.35}, "Ni–O": {"least_angstrom": 2.21, "mean_angstrom": 3.09, "film_atoms": 9, "film_atoms_near_the_least": 1, "near_means_within_angstrom": 0.35}}, "in_the_top_angstrom_of_a_cell_of_the_bare_face": "1 N, 1 Si and 1 O", "area_angstrom2": 50.5, "film_principal_strains": [0.0024, -0.0682], "angle_as_laid_between_film_shortest_in_plane_bond_and_face_shortest_repeat_degrees": 47.1, "k_mesh": [4, 4, 1], "electron_barrier_with_HSE06_edges_eV": 4.09, "ceramic_HSE06_gap_on_its_mesh_eV": 6.68, "barrier_range_over_the_middle_atoms_eV": 0.36, "barrier_definition": "The bulk's HSE06 conduction edge, lined up on the electrostatic potential at the slab's middle atoms, less the slab's r²SCAN+rVV10 Fermi level. The range is the span of those atoms' line-ups. That span is between single sites of a thin, relaxed slab, and isn't the mean's error. In 173 test designs the innermost atoms alone moved the mean by at most about 0.25 eV.", "bulk_HSE06_and_r2SCAN_edges_seconds_on_16_CPUs": 11, "crystals": ["Si₂N₂O is indexed in Cmc21, with a = 8.867 Å, b = 5.481 Å, c = 4.845 Å, as DFT relaxed it. It started from the Crystallography Open Database's entry 2000185, which PET-MAD relaxed first."], "structure_relaxed_by_PET_MAD": {"cell_angstrom": [[4.845, 5.212, 0.0], [-4.845, 5.212, 0.0], [0.0, 0.0, 25.942]], "elements": ["N", "N", "Si", "Si", "O", "O", "N", "N", "Si", "Si", "Si", "Si", "N", "N", "O", "O", "Si", "Si", "N", "N", "N", "N", "Si", "Si", "O", "O", "N", "N", "Si", "Si", "Si", "Si", "N", "N", "O", "O", "Si", "Si", "N", "N", "Ni", "Ni", "Ni", "Ni", "Ni", "Ni", "Ni", "Ni", "Ni", "Ni", "Ni", "Ni", "Ni", "Ni", "Ni", "Ni", "Ni", "Ni", "Ni", "Ni", "Ni", "Ni", "Ni", "Ni", "Ni", "Ni", "Ni", "Ni", "Ni", "Ni", "Ni", "Ni", "Ni", "Ni", "Ni", "Ni"], "positions_angstrom": [[0.734, 3.495, 5.5], [0.734, 8.707, 5.5], [2.236, 3.856, 5.913], [-2.609, 3.856, 5.913], [-2.027, 5.338, 6.029], [2.818, 5.338, 6.029], [-1.66, 7.904, 6.653], [-1.66, 2.692, 6.653], [0.035, 8.137, 6.9], [0.035, 2.925, 6.9], [-2.415, 6.454, 7.186], [2.43, 6.454, 7.186], [0.75, 1.427, 7.472], [0.75, 6.64, 7.472], [0.222, 4.005, 8.137], [0.222, 9.217, 8.137], [-0.002, 5.551, 8.589], [-0.002, 0.339, 8.589], [-1.678, 5.931, 8.65], [3.167, 5.931, 8.65], [-4.088, 5.715, 10.116], [0.746, 5.74, 10.138], [-2.418, 6.089, 10.207], [2.426, 6.086, 10.21], [-2.157, 7.581, 10.786], [-2.132, 2.367, 10.791], [3.164, 4.956, 11.291], [-1.658, 4.989, 11.304], [0.014, 5.219, 11.608], [-0.008, 10.407, 11.563], [2.43, 3.516, 11.913], [-2.406, 3.549, 11.88], [0.747, 3.772, 12.173], [0.757, 8.98, 12.12], [0.252, 1.17, 12.637], [0.303, 6.375, 12.751], [0.063, 7.934, 13.314], [-0.015, 2.649, 13.269], [-1.653, 8.321, 13.409], [-1.688, 3.092, 13.389], [0.539, 16.224, 14.984], [2.236, 14.519, 14.9], [-1.291, 17.806, 15.099], [-1.105, 14.499, 15.012], [0.622, 12.779, 15.294], [-2.864, 16.098, 15.171], [2.128, 17.964, 14.866], [3.842, 16.262, 15.15], [0.433, 19.577, 15.21], [0.496, 17.901, 16.876], [2.136, 16.233, 16.804], [3.69, 14.458, 16.908], [-1.108, 16.161, 16.838], [0.56, 14.516, 16.852], [2.148, 12.705, 16.998], [-2.728, 14.424, 16.898], [-1.11, 12.755, 16.897], [0.493, 10.969, 16.96], [0.508, 16.193, 18.709], [2.123, 14.455, 18.709], [-1.107, 17.93, 18.709], [-1.107, 14.455, 18.709], [0.508, 12.718, 18.709], [-2.722, 16.193, 18.709], [2.123, 17.93, 18.709], [3.738, 16.193, 18.709], [0.508, 19.668, 18.709], [0.508, 17.93, 20.442], [2.123, 16.193, 20.442], [3.738, 14.456, 20.442], [-1.107, 16.193, 20.442], [0.508, 14.456, 20.442], [2.123, 12.718, 20.442], [-2.722, 14.456, 20.442], [-1.107, 12.718, 20.442], [0.508, 10.981, 20.442]]}, "structure_relaxed_by_DFT": {"cell_angstrom": [[4.845, 5.212, 0.0], [-4.845, 5.212, 0.0], [0.0, 0.0, 25.942]], "elements": ["N", "N", "Si", "Si", "O", "O", "N", "N", "Si", "Si", "Si", "Si", "N", "N", "O", "O", "Si", "Si", "N", "N", "N", "N", "Si", "Si", "O", "O", "N", "N", "Si", "Si", "Si", "Si", "N", "N", "O", "O", "Si", "Si", "N", "N", "Ni", "Ni", "Ni", "Ni", "Ni", "Ni", "Ni", "Ni", "Ni", "Ni", "Ni", "Ni", "Ni", "Ni", "Ni", "Ni", "Ni", "Ni", "Ni", "Ni", "Ni", "Ni", "Ni", "Ni", "Ni", "Ni", "Ni", "Ni", "Ni", "Ni", "Ni", "Ni", "Ni", "Ni", "Ni", "Ni"], "positions_angstrom": [[0.734, 3.495, 5.5], [0.734, 8.707, 5.5], [2.236, 3.856, 5.913], [-2.609, 3.856, 5.913], [-2.027, 5.338, 6.029], [2.818, 5.338, 6.029], [-1.66, 7.904, 6.653], [-1.66, 2.692, 6.653], [0.035, 8.137, 6.9], [0.035, 2.925, 6.9], [-2.415, 6.454, 7.186], [2.43, 6.454, 7.186], [0.75, 1.427, 7.472], [0.75, 6.64, 7.472], [0.222, 4.005, 8.137], [0.222, 9.217, 8.137], [-0.002, 5.551, 8.589], [-0.002, 0.339, 8.589], [-1.678, 5.931, 8.65], [3.167, 5.931, 8.65], [-4.089, 5.721, 10.112], [0.739, 5.755, 10.147], [-2.419, 6.1, 10.203], [2.423, 6.104, 10.205], [-2.155, 7.601, 10.747], [-2.12, 2.391, 10.749], [3.16, 4.975, 11.279], [-1.664, 5.008, 11.309], [0.01, 5.221, 11.619], [-0.007, 10.403, 11.555], [2.424, 3.527, 11.88], [-2.399, 3.55, 11.865], [0.74, 3.761, 12.157], [0.756, 8.959, 12.082], [0.267, 1.141, 12.646], [0.293, 6.358, 12.803], [0.044, 7.957, 13.297], [-0.018, 2.63, 13.265], [-1.653, 8.35, 13.362], [-1.682, 3.079, 13.357], [0.484, 16.303, 14.951], [2.241, 14.624, 14.878], [-1.379, 17.842, 15.098], [-1.061, 14.493, 15.027], [0.692, 12.817, 15.309], [-2.865, 16.062, 15.188], [2.163, 17.95, 14.882], [3.925, 16.29, 15.162], [0.438, 19.53, 15.227], [0.483, 17.894, 16.895], [2.162, 16.271, 16.809], [3.69, 14.473, 16.91], [-1.121, 16.165, 16.856], [0.587, 14.556, 16.862], [2.154, 12.716, 17.044], [-2.711, 14.402, 16.909], [-1.06, 12.766, 16.898], [0.518, 10.963, 16.982], [0.521, 16.2, 18.736], [2.136, 14.462, 18.736], [-1.094, 17.937, 18.736], [-1.094, 14.462, 18.736], [0.521, 12.725, 18.736], [-2.709, 16.2, 18.736], [2.136, 17.937, 18.736], [3.75, 16.2, 18.736], [0.521, 19.674, 18.736], [0.521, 17.937, 20.47], [2.136, 16.2, 20.47], [3.75, 14.462, 20.47], [-1.094, 16.2, 20.47], [0.521, 14.462, 20.47], [2.136, 12.725, 20.47], [-2.709, 14.462, 20.47], [-1.094, 12.725, 20.47], [0.521, 10.988, 20.47]]}, "run_times": ["search of a film's placings with PET-MAD (76 atoms): 47 s on 16 vCPUs (Intel Xeon).", "r²SCAN+rVV10 relaxation of a slab, 5 runs (36 to 76 atoms): 30 to 976 s each on 16 vCPUs (AMD EPYC, Intel Xeon).", "r²SCAN+rVV10 levels of a slab (76 atoms): 164 s on 16 vCPUs (Intel Xeon)."]}